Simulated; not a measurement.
{"formula": "RuAl12", "space_group": "Im-3", "property": "Bader charges", "method": {"name": "r²SCAN, with Bader's analysis of the density", "program": "our DFT code", "known_error": "In our tests on over 100 crystals, our DFT code's and VASP's mean charges of an element differed by 0.01 e in the median, and by about 0.3 e at most, in perchlorates, where our DFT code's match a calculation with all the electrons."}, "notes": ["A Bader charge is not an oxidation state: in a salt it's usually smaller, and in an alloy it also counts how the atoms share the space.", "Our own script averages the atoms' charges, and gives any maximum of the density on a bond between two like atoms of a non-metal or metalloid to those atoms.", "Electrons between the atoms, as in an electride, count as an atom's unless the density has a maximum there."], "values": {"mean_charges_e": {"Ru": -5.14, "Al": 0.43}, "mean_basin_volumes_Å3": {"Ru": 36.5, "Al": 14.3}}, "structure": {"cell": {"a": 7.465}, "sites": [["Ru", "2a", 0, 0, 0], ["Al", "24g", 0, 0.1896, 0.307]], "relaxed_in": "r²SCAN", "starting_structure": "a calculated one from the Alexandria database"}, "ground_state": {"method": "r²SCAN", "program": "our DFT code", "energy_above_hull_meV_per_atom": 5, "magnetic_order": "none"}, "run_times": {"this_property": ["Our DFT code, r²SCAN single point with Bader charges (13 atoms, 8×8×8 k-mesh): 67 s on 4 vCPUs (AMD EPYC)."]}}